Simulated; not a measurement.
{"material": "amorphous Al₀.₉Ge₀.₁O₁.₅₅ on SiGe₃", "family": "amorphous insulators on silicon, germanium and other cubic channels", "design": {"channel": "SiGe3", "host": "Al", "guest": "Ge", "share": 0.1, "nitrogen": 0}, "what": "one periodic stack of amorphous Al₀.₉Ge₀.₁O₁.₅₅ and SiGe₃(001), with two interfaces", "formula": "Al52Ge70O106Si24", "method": "A stack is periodic, with two abrupt interfaces on SiGe₃(001), and has no native oxide, interlayer, hydrogen or fixed charge. The insulator has just enough extra anions to take the electrons of the faces' cut bonds. The channel is an unstrained, ordered cell of eight atoms, and not a random alloy. The insulator was melted and quenched between the faces by the learned potential PET-MAD, with every mass set to 25 u, under restraints that keep the channel whole, its back bonds free of anions, the anions apart and the film unpolarised. Then r²SCAN relaxed it for up to about eight steps at one k-point, with the channel's inner planes held, and lined up the two sides by the potentials at their atoms. The insulator's edges are medians over 6 cells of the glass alone, which PET-MAD quenched and r²SCAN relaxed. They are from PBE0 with 1/ε∞ of exact exchange, in one snapshot of PET-MAD's zero-point and 300 K vibrations. The channel's edges are HSE06's at r²SCAN's lattice, with the valence edge raised as spin–orbit coupling raises r²SCAN's. The code is our DFT code, but for the channel's lattice and spin–orbit shift and the glass's ε∞, which are VASP's.", "check_against_measurements": {"summary": "This method failed its check, against internal photoemission from one group on 12 channels and photoemission from seven groups on silicon. Between channels, a change in the insulator's conduction edge over the channel's valence edge was 0.68 eV off (root mean square), where 0.5 was allowed and predicting no change gives 0.70. A change of insulator was 0.69 eV off for electrons, against 0.64, and 0.87 for holes, against 0.92. Without silica, both were about twice as far off as predicting no change. Against internal photoemission, the conduction edges of insulators other than silica lay 0.5 eV too low on silicon, on average, and 0.5 eV too high on germanium. Barriers for holes were 0.7 eV too high on average, and Al₂O₃'s and HfO₂'s on silicon 0.9 to 2.3 eV too high. Nine of the alloy channels weren't compared, SiGe among them. The channel's gap, which the barrier for electrons subtracts, is unchecked, as are the density, the permittivity and the bonds.", "properties": {}}, "caveats": ["The potential feels no long-range field, and it sets where the ions near the interface end up, and so the interface's dipole. Melting eight pairs again in r²SCAN moved their mean barriers by up to 0.7 eV, and the standard errors leave that out.", "A stack has a gap if r²SCAN gives it over 0.3 eV at its one k-point. The others are averaged in, and the mean is unsound if they are the majority.", "By our own rule, a cell is partly crystallised if its cations' strongest Bragg peak is over half a perfect crystal's. Glassy ones have 0.15 to 0.4 of it, and some lie between.", "The hybrid's gaps of these glasses can miss those of real films by about 2 eV either way. Silica's is 9.9 eV against a measured 8.9 (Afanas'ev and Stesmans, 2000)."], "this_stack": {"electron_barrier_ev": 1.964, "hole_barrier_ev": 4.228, "r2scan_gap_at_one_k_point_ev": 0.566}, "mean_of_all_stacks": {"electron_barrier_ev": 2.319, "hole_barrier_ev": 3.873, "percent_with_a_gap": 70.0}, "partly_crystallised": false, "strongest_bragg_peak_of_the_cations": 0.224, "mean_atom_of_the_channel_faces": {"bonds_to_insulator_anions": 2.0, "bonds_to_insulator_cations": 0.062, "bonds_along_the_face": 0.0, "share_with_under_four_bonds": 0.062}, "largest_force_left_ev_angstrom": 0.052, "quench_ps": 14.1, "structure_from_learned_potential": {"lattice_angstrom": [[11.229, 0.0, 0.0], [0.0, 11.229, 0.0], [0.0, 0.0, 31.867]], "sites_fractional": [["Ge", 0.9888, 0.9793, 0.4457], ["Ge", 0.2715, 0.296, 0.4443], ["Ge", 0.037, 0.5123, 0.4432], ["Ge", 0.2245, 0.7454, 0.4532], ["Ge", 0.5251, 0.0175, 0.4385], ["Ge", 0.7125, 0.2461, 0.4426], ["Ge", 0.4756, 0.5132, 0.4376], ["Ge", 0.7577, 0.7816, 0.4416], ["Ge", 0.3686, 0.1297, 0.4011], ["Ge", 0.3547, 0.64, 0.3943], ["Ge", 0.868, 0.1269, 0.4027], ["Ge", 0.8752, 0.6233, 0.4032], ["Si", 0.1312, 0.3797, 0.3942], ["Si", 0.1316, 0.8778, 0.3983], ["Si", 0.6149, 0.3875, 0.3966], ["Si", 0.6312, 0.8851, 0.392], ["Si", 0.249, 0.0023, 0.3547], ["Si", 0.2492, 0.5028, 0.3511], ["Si", 0.7563, 0.0073, 0.3524], ["Si", 0.7501, 0.5013, 0.3554], ["Ge", 0.9984, 0.2482, 0.3557], ["Ge", 0.0017, 0.7515, 0.3556], ["Ge", 0.4979, 0.2526, 0.3542], ["Ge", 0.5003, 0.7522, 0.3533], ["Ge", 0.1264, 0.1236, 0.3083], ["Ge", 0.3736, 0.3764, 0.3083], ["Ge", 0.1264, 0.6236, 0.3083], ["Ge", 0.3736, 0.8764, 0.3083], ["Ge", 0.6264, 0.1236, 0.3083], ["Ge", 0.8736, 0.3764, 0.3083], ["Ge", 0.6264, 0.6236, 0.3083], ["Ge", 0.8736, 0.8764, 0.3083], ["Ge", 0.0014, 0.9986, 0.2633], ["Ge", 0.2486, 0.2514, 0.2633], ["Ge", 0.0014, 0.4986, 0.2633], ["Ge", 0.2486, 0.7514, 0.2633], ["Ge", 0.5014, 0.9986, 0.2633], ["Ge", 0.7486, 0.2514, 0.2633], ["Ge", 0.5014, 0.4986, 0.2633], ["Ge", 0.7486, 0.7514, 0.2633], ["Ge", 0.3736, 0.1236, 0.2193], ["Ge", 0.3736, 0.6236, 0.2193], ["Ge", 0.8736, 0.1236, 0.2193], ["Ge", 0.8736, 0.6236, 0.2193], ["Si", 0.1264, 0.3764, 0.2192], ["Si", 0.1264, 0.8764, 0.2192], ["Si", 0.6264, 0.3764, 0.2192], ["Si", 0.6264, 0.8764, 0.2192], ["Si", 0.2486, 0.9986, 0.1762], ["Si", 0.2486, 0.4986, 0.1762], ["Si", 0.7486, 0.9986, 0.1762], ["Si", 0.7486, 0.4986, 0.1762], ["Ge", 0.0014, 0.2514, 0.1762], ["Ge", 0.0014, 0.7514, 0.1762], ["Ge", 0.5014, 0.2514, 0.1762], ["Ge", 0.5014, 0.7514, 0.1762], ["Ge", 0.1264, 0.1236, 0.1321], ["Ge", 0.3736, 0.3764, 0.1321], ["Ge", 0.1264, 0.6236, 0.1321], ["Ge", 0.3736, 0.8764, 0.1321], ["Ge", 0.6264, 0.1236, 0.1321], ["Ge", 0.8736, 0.3764, 0.1321], ["Ge", 0.6264, 0.6236, 0.1321], ["Ge", 0.8736, 0.8764, 0.1321], ["Ge", 0.0047, 0.0001, 0.0853], ["Ge", 0.2504, 0.2448, 0.0861], ["Ge", 0.0081, 0.5004, 0.0862], ["Ge", 0.2527, 0.7464, 0.0834], ["Ge", 0.5059, 0.9931, 0.0862], ["Ge", 0.7511, 0.247, 0.0897], ["Ge", 0.4967, 0.5013, 0.0865], ["Ge", 0.7597, 0.746, 0.0871], ["Ge", 0.3746, 0.1119, 0.0424], ["Ge", 0.3719, 0.6124, 0.0347], ["Ge", 0.8673, 0.1253, 0.0428], ["Ge", 0.8929, 0.6303, 0.0402], ["Si", 0.1309, 0.3763, 0.0425], ["Si", 0.1346, 0.8808, 0.041], ["Si", 0.6331, 0.3755, 0.0495], ["Si", 0.6366, 0.868, 0.0438], ["Si", 0.2643, 0.986, 0.9952], ["Si", 0.2765, 0.444, 0.9934], ["Si", 0.7708, 0.9774, 0.0009], ["Si", 0.7529, 0.5008, 0.0092], ["Ge", 0.9721, 0.2794, 0.0008], ["Ge", 0.0007, 0.783, 0.9913], ["Ge", 0.5038, 0.2538, 0.0069], ["Ge", 0.5496, 0.7103, 0.0007], ["O", 0.8718, 0.8791, 0.4673], ["O", 0.2799, 0.495, 0.5506], ["O", 0.1926, 0.2662, 0.4938], ["O", 0.647, 0.3548, 0.7278], ["O", 0.8282, 0.4148, 0.9755], ["Al", 0.3654, 0.3282, 0.7728], ["O", 0.3268, 0.9079, 0.8156], ["O", 0.9853, 0.1444, 0.7452], ["O", 0.6955, 0.6778, 0.8414], ["O", 0.142, 0.8827, 0.8592], ["Ge", 0.956, 0.057, 0.5436], ["O", 0.8638, 0.3342, 0.888], ["O", 0.0139, 0.4467, 0.4945], ["Al", 0.6852, 0.3875, 0.5321], ["Al", 0.3824, 0.7012, 0.7297], ["O", 0.197, 0.4541, 0.8602], ["O", 0.1788, 0.7412, 0.5594], ["O", 0.4954, 0.9363, 0.486], ["O", 0.6074, 0.0834, 0.8104], ["Al", 0.6236, 0.0901, 0.9137], ["O", 0.8306, 0.4272, 0.7837], ["Al", 0.4209, 0.0211, 0.5329], ["O", 0.4191, 0.6854, 0.782], ["O", 0.0191, 0.3191, 0.8179], ["Al", 0.4628, 0.8659, 0.6673], ["Al", 0.7572, 0.0532, 0.8224], ["O", 0.7444, 0.0329, 0.8776], ["O", 0.1616, 0.5988, 0.4603], ["O", 0.6284, 0.5805, 0.7673], ["Al", 0.6577, 0.4253, 0.7803], ["Al", 0.1285, 0.8857, 0.7182], ["Al", 0.6987, 0.6431, 0.7227], ["O", 0.5455, 0.4511, 0.5297], ["Al", 0.5293, 0.208, 0.8304], ["O", 0.4353, 0.3238, 0.5964], ["O", 0.6274, 0.4405, 0.9157], ["Al", 0.7915, 0.4296, 0.9202], ["O", 0.7396, 0.7858, 0.7376], ["O", 0.3778, 0.4029, 0.4623], ["O", 0.5105, 0.799, 0.7144], ["O", 0.4827, 0.7942, 0.5505], ["Al", 0.8463, 0.3411, 0.8342], ["O", 0.3647, 0.7818, 0.8958], ["Al", 0.8162, 0.8249, 0.527], ["Ge", 0.4461, 0.8642, 0.9304], ["Al", 0.9272, 0.5317, 0.5356], ["Al", 0.3018, 0.8313, 0.542], ["O", 0.002, 0.3931, 0.722], ["Al", 0.3532, 0.5826, 0.8176], ["O", 0.7314, 0.8298, 0.5739], ["O", 0.3928, 0.1222, 0.8291], ["O", 0.0392, 0.0666, 0.4917], ["Al", 0.9983, 0.1732, 0.7989], ["O", 0.3393, 0.935, 0.5859], ["Al", 0.2434, 0.3643, 0.9017], ["O", 0.6877, 0.7839, 0.4932], ["O", 0.9547, 0.8961, 0.5494], ["O", 0.5649, 0.1779, 0.6608], ["O", 0.3006, 0.4687, 0.7838], ["O", 0.2788, 0.9697, 0.511], ["O", 0.5564, 0.7681, 0.9491], ["O", 0.7941, 0.5708, 0.8981], ["O", 0.3855, 0.747, 0.6488], ["Al", 0.022, 0.835, 0.8916], ["O", 0.8331, 0.9664, 0.7807], ["O", 0.8397, 0.1647, 0.6889], ["O", 0.2117, 0.4397, 0.9489], ["Ge", 0.4797, 0.5602, 0.6577], ["O", 0.7455, 0.3381, 0.6409], ["Al", 0.8505, 0.2123, 0.6328], ["Al", 0.9728, 0.2517, 0.7039], ["Ge", 0.5893, 0.8758, 0.5805], ["O", 0.363, 0.8924, 0.9775], ["O", 0.3978, 0.3653, 0.9898], ["Al", 0.5273, 0.2803, 0.7014], ["Al", 0.1971, 0.107, 0.5174], ["O", 0.731, 0.0305, 0.9542], ["O", 0.562, 0.2143, 0.9561], ["O", 0.3429, 0.7506, 0.4932], ["O", 0.0614, 0.7705, 0.9413], ["Al", 0.8301, 0.6964, 0.8693], ["O", 0.186, 0.2098, 0.89], ["Al", 0.3548, 0.0638, 0.7238], ["Al", 0.8403, 0.9717, 0.9156], ["O", 0.0689, 0.5282, 0.7869], ["O", 0.5101, 0.3272, 0.794], ["O", 0.6992, 0.9976, 0.7101], ["Al", 0.7052, 0.4396, 0.6813], ["Al", 0.4704, 0.9816, 0.8056], ["Al", 0.2655, 0.9915, 0.6309], ["O", 0.61, 0.1343, 0.4615], ["Ge", 0.1505, 0.4102, 0.811], ["O", 0.7479, 0.0912, 0.6168], ["O", 0.179, 0.6184, 0.6347], ["O", 0.9925, 0.0064, 0.9089], ["O", 0.8033, 0.0521, 0.5285], ["Al", 0.0487, 0.7803, 0.5303], ["O", 0.5357, 0.3987, 0.6624], ["Al", 0.174, 0.9453, 0.801], ["Al", 0.2431, 0.164, 0.8403], ["O", 0.5042, 0.9923, 0.9095], ["Al", 0.5139, 0.7646, 0.494], ["O", 0.2246, 0.6749, 0.8277], ["O", 0.9614, 0.9123, 0.7147], ["Al", 0.6424, 0.5356, 0.8679], ["Al", 0.0926, 0.1203, 0.9251], ["Al", 0.0861, 0.1972, 0.6037], ["Al", 0.8617, 0.0414, 0.7259], ["Al", 0.5691, 0.6907, 0.8066], ["O", 0.5414, 0.6326, 0.4651], ["Al", 0.8898, 0.8232, 0.7552], ["O", 0.0131, 0.2272, 0.953], ["O", 0.9786, 0.7128, 0.8495], ["O", 0.6588, 0.5961, 0.9902], ["O", 0.2184, 0.0011, 0.7438], ["O", 0.6322, 0.5927, 0.6744], ["Al", 0.3121, 0.2354, 0.5872], ["Al", 0.7005, 0.1136, 0.5628], ["Al", 0.612, 0.8952, 0.7441], ["O", 0.8792, 0.8934, 0.9828], ["Al", 0.2319, 0.7395, 0.6596], ["O", 0.9319, 0.1832, 0.582], ["Al", 0.1834, 0.5922, 0.5824], ["O", 0.6546, 0.2613, 0.5687], ["Ge", 0.9305, 0.5059, 0.7508], ["O", 0.3753, 0.9971, 0.6734], ["O", 0.1177, 0.0837, 0.819], ["O", 0.8125, 0.5347, 0.7099], ["Al", 0.6596, 0.0497, 0.6596], ["O", 0.7501, 0.3177, 0.4883], ["O", 0.5647, 0.0256, 0.5604], ["O", 0.0601, 0.5122, 0.5643], ["O", 0.6867, 0.4095, 0.8355], ["O", 0.3915, 0.2322, 0.7267], ["O", 0.4767, 0.006, 0.7501], ["O", 0.3463, 0.1566, 0.5414], ["O", 0.5754, 0.8542, 0.7983], ["O", 0.5826, 0.9156, 0.636], ["O", 0.167, 0.8908, 0.6586], ["O", 0.7972, 0.4751, 0.5517], ["O", 0.1074, 0.8201, 0.4826], ["Al", 0.5869, 0.2973, 0.6187], ["O", 0.2348, 0.7545, 0.7164], ["O", 0.9354, 0.6704, 0.7633], ["O", 0.4618, 0.565, 0.605], ["Al", 0.529, 0.321, 0.9146], ["O", 0.392, 0.3401, 0.8939], ["O", 0.1096, 0.076, 0.5643], ["Al", 0.2745, 0.8043, 0.8541], ["O", 0.8568, 0.8268, 0.8982], ["O", 0.2378, 0.2718, 0.7993], ["Al", 0.0692, 0.6852, 0.8043], ["O", 0.1714, 0.303, 0.5751], ["O", 0.3983, 0.5627, 0.7036], ["O", 0.591, 0.2136, 0.8803], ["O", 0.919, 0.6896, 0.5261], ["Al", 0.149, 0.4038, 0.5318], ["O", 0.2362, 0.1459, 0.6261], ["O", 0.4957, 0.5802, 0.8445], ["O", 0.1945, 0.0576, 0.9602], ["O", 0.0818, 0.8346, 0.7767], ["O", 0.0105, 0.2428, 0.6502], ["Al", 0.4324, 0.4627, 0.5646], ["O", 0.8465, 0.1824, 0.8167]]}, "structure_after_r2scan": {"lattice_angstrom": [[11.229, 0.0, 0.0], [0.0, 11.229, 0.0], [0.0, 0.0, 31.867]], "sites_fractional": [["Ge", 0.9776, 0.9847, 0.4403], ["Ge", 0.271, 0.2975, 0.4416], ["Ge", 0.0302, 0.5099, 0.441], ["Ge", 0.2251, 0.741, 0.4468], ["Ge", 0.521, 0.011, 0.4384], ["Ge", 0.7083, 0.241, 0.4414], ["Ge", 0.4773, 0.5095, 0.4356], ["Ge", 0.7567, 0.7791, 0.4388], ["Ge", 0.366, 0.1256, 0.4019], ["Ge", 0.3555, 0.6345, 0.3934], ["Ge", 0.8606, 0.1281, 0.3997], ["Ge", 0.8704, 0.6201, 0.4022], ["Si", 0.129, 0.3804, 0.3929], ["Si", 0.1259, 0.8791, 0.3986], ["Si", 0.6151, 0.3838, 0.3964], ["Si", 0.6273, 0.882, 0.3913], ["Si", 0.247, 0.0007, 0.3544], ["Si", 0.2483, 0.5017, 0.3499], ["Si", 0.7519, 0.0041, 0.351], ["Si", 0.748, 0.4983, 0.3544], ["Ge", 0.9979, 0.2477, 0.3543], ["Ge", 0.9998, 0.75, 0.3553], ["Ge", 0.4958, 0.25, 0.3542], ["Ge", 0.4982, 0.7495, 0.3522], ["Ge", 0.1264, 0.1236, 0.3083], ["Ge", 0.3736, 0.3764, 0.3083], ["Ge", 0.1264, 0.6236, 0.3083], ["Ge", 0.3736, 0.8764, 0.3083], ["Ge", 0.6264, 0.1236, 0.3083], ["Ge", 0.8736, 0.3764, 0.3083], ["Ge", 0.6264, 0.6236, 0.3083], ["Ge", 0.8736, 0.8764, 0.3083], ["Ge", 0.0014, 0.9986, 0.2633], ["Ge", 0.2486, 0.2514, 0.2633], ["Ge", 0.0014, 0.4986, 0.2633], ["Ge", 0.2486, 0.7514, 0.2633], ["Ge", 0.5014, 0.9986, 0.2633], ["Ge", 0.7486, 0.2514, 0.2633], ["Ge", 0.5014, 0.4986, 0.2633], ["Ge", 0.7486, 0.7514, 0.2633], ["Ge", 0.3736, 0.1236, 0.2193], ["Ge", 0.3736, 0.6236, 0.2193], ["Ge", 0.8736, 0.1236, 0.2193], ["Ge", 0.8736, 0.6236, 0.2193], ["Si", 0.1264, 0.3764, 0.2192], ["Si", 0.1264, 0.8764, 0.2192], ["Si", 0.6264, 0.3764, 0.2192], ["Si", 0.6264, 0.8764, 0.2192], ["Si", 0.2486, 0.9986, 0.1762], ["Si", 0.2486, 0.4986, 0.1762], ["Si", 0.7486, 0.9986, 0.1762], ["Si", 0.7486, 0.4986, 0.1762], ["Ge", 0.0014, 0.2514, 0.1762], ["Ge", 0.0014, 0.7514, 0.1762], ["Ge", 0.5014, 0.2514, 0.1762], ["Ge", 0.5014, 0.7514, 0.1762], ["Ge", 0.1264, 0.1236, 0.1321], ["Ge", 0.3736, 0.3764, 0.1321], ["Ge", 0.1264, 0.6236, 0.1321], ["Ge", 0.3736, 0.8764, 0.1321], ["Ge", 0.6264, 0.1236, 0.1321], ["Ge", 0.8736, 0.3764, 0.1321], ["Ge", 0.6264, 0.6236, 0.1321], ["Ge", 0.8736, 0.8764, 0.1321], ["Ge", 0.005, 0.9973, 0.0859], ["Ge", 0.2535, 0.2421, 0.0865], ["Ge", 0.0079, 0.4996, 0.0857], ["Ge", 0.2523, 0.7445, 0.0831], ["Ge", 0.5048, 0.993, 0.0861], ["Ge", 0.7508, 0.2472, 0.0895], ["Ge", 0.4959, 0.4996, 0.0861], ["Ge", 0.7603, 0.7457, 0.0867], ["Ge", 0.3736, 0.1097, 0.0405], ["Ge", 0.3697, 0.61, 0.0333], ["Ge", 0.8647, 0.1187, 0.043], ["Ge", 0.8886, 0.6258, 0.0389], ["Si", 0.1361, 0.3738, 0.0425], ["Si", 0.1309, 0.8768, 0.0403], ["Si", 0.6315, 0.3735, 0.0485], ["Si", 0.6335, 0.8663, 0.0433], ["Si", 0.2597, 0.9809, 0.9943], ["Si", 0.278, 0.4401, 0.9916], ["Si", 0.7682, 0.9723, 0.9999], ["Si", 0.7459, 0.5001, 0.0069], ["Ge", 0.9926, 0.2546, 0.0045], ["Ge", 0.9961, 0.7783, 0.9908], ["Ge", 0.5039, 0.2521, 0.0056], ["Ge", 0.5448, 0.7102, 0.0002], ["O", 0.8757, 0.8722, 0.4622], ["O", 0.2766, 0.4897, 0.5491], ["O", 0.1884, 0.2715, 0.491], ["O", 0.6443, 0.3368, 0.7265], ["O", 0.814, 0.4177, 0.9724], ["Al", 0.3574, 0.3146, 0.7711], ["O", 0.3167, 0.8957, 0.8122], ["O", 0.9742, 0.1305, 0.7437], ["O", 0.687, 0.6687, 0.8376], ["O", 0.1322, 0.8711, 0.8569], ["Ge", 0.95, 0.0517, 0.5377], ["O", 0.8543, 0.3254, 0.8866], ["O", 0.0085, 0.4429, 0.492], ["Al", 0.6822, 0.3771, 0.5318], ["Al", 0.3695, 0.6943, 0.7266], ["O", 0.1881, 0.442, 0.8584], ["O", 0.1663, 0.7368, 0.5581], ["O", 0.4953, 0.9291, 0.486], ["O", 0.5968, 0.069, 0.8087], ["Al", 0.6177, 0.0834, 0.9131], ["O", 0.8236, 0.4149, 0.7825], ["Al", 0.4098, 0.0142, 0.5296], ["O", 0.4102, 0.6711, 0.7778], ["O", 0.0101, 0.3068, 0.8161], ["Al", 0.4509, 0.8641, 0.6627], ["Al", 0.7472, 0.0409, 0.8209], ["O", 0.7363, 0.0225, 0.8763], ["O", 0.1459, 0.6056, 0.4584], ["O", 0.6195, 0.5645, 0.7645], ["Al", 0.6504, 0.4105, 0.7786], ["Al", 0.1159, 0.8799, 0.7137], ["Al", 0.6958, 0.6253, 0.721], ["O", 0.5439, 0.443, 0.5308], ["Al", 0.519, 0.1942, 0.8293], ["O", 0.4293, 0.3152, 0.5954], ["O", 0.616, 0.433, 0.9128], ["Al", 0.7808, 0.4223, 0.9185], ["O", 0.7282, 0.7708, 0.7346], ["O", 0.378, 0.4006, 0.4602], ["O", 0.4942, 0.7878, 0.708], ["O", 0.5014, 0.768, 0.5503], ["Al", 0.8367, 0.3297, 0.8331], ["O", 0.3572, 0.7785, 0.8937], ["Al", 0.8114, 0.8202, 0.5249], ["Ge", 0.438, 0.8585, 0.9295], ["Al", 0.9221, 0.5233, 0.5336], ["Al", 0.2521, 0.8471, 0.5247], ["O", 0.9945, 0.3758, 0.7204], ["Al", 0.3446, 0.5717, 0.8146], ["O", 0.7375, 0.8327, 0.5731], ["O", 0.3828, 0.1093, 0.8264], ["O", 0.0251, 0.072, 0.4855], ["Al", 0.988, 0.1612, 0.7973], ["O", 0.3186, 0.9319, 0.569], ["Al", 0.2368, 0.3535, 0.9], ["O", 0.6888, 0.781, 0.4901], ["O", 0.9503, 0.891, 0.5445], ["O", 0.5619, 0.1621, 0.6588], ["O", 0.2932, 0.4556, 0.7816], ["O", 0.2761, 0.9904, 0.4948], ["O", 0.5484, 0.7626, 0.9477], ["O", 0.7837, 0.5615, 0.8943], ["O", 0.3454, 0.7965, 0.6332], ["Al", 0.0137, 0.8243, 0.89], ["O", 0.8229, 0.9521, 0.7796], ["O", 0.8339, 0.148, 0.6859], ["O", 0.2114, 0.4313, 0.9473], ["Ge", 0.4803, 0.5321, 0.657], ["O", 0.7404, 0.3232, 0.6388], ["Al", 0.8466, 0.1967, 0.6296], ["Al", 0.9673, 0.2347, 0.7013], ["Ge", 0.5902, 0.8637, 0.5779], ["O", 0.3563, 0.8849, 0.9767], ["O", 0.4001, 0.3628, 0.9863], ["Al", 0.5244, 0.2589, 0.7008], ["Al", 0.1951, 0.1161, 0.5116], ["O", 0.7264, 0.0248, 0.9532], ["O", 0.5586, 0.2082, 0.9544], ["O", 0.3398, 0.7548, 0.4889], ["O", 0.0526, 0.7621, 0.9401], ["Al", 0.8208, 0.6876, 0.8664], ["O", 0.1774, 0.1989, 0.8877], ["Al", 0.3435, 0.0536, 0.72], ["Al", 0.8332, 0.9621, 0.9143], ["O", 0.0624, 0.5164, 0.7847], ["O", 0.5025, 0.3122, 0.7919], ["O", 0.6906, 0.984, 0.7081], ["Al", 0.7067, 0.4201, 0.6808], ["Al", 0.4604, 0.9691, 0.802], ["Al", 0.2651, 0.9617, 0.6237], ["O", 0.6065, 0.1293, 0.4598], ["Ge", 0.142, 0.3972, 0.8094], ["O", 0.7428, 0.0779, 0.6138], ["O", 0.1743, 0.6085, 0.6329], ["O", 0.9852, 0.9977, 0.9073], ["O", 0.7959, 0.0456, 0.5242], ["Al", 0.0378, 0.7677, 0.5282], ["O", 0.5267, 0.3778, 0.6622], ["Al", 0.1647, 0.9338, 0.7973], ["Al", 0.2336, 0.1517, 0.8383], ["O", 0.4966, 0.9871, 0.9092], ["Al", 0.51, 0.7576, 0.4945], ["O", 0.2172, 0.6642, 0.8255], ["O", 0.9488, 0.8992, 0.7129], ["Al", 0.6339, 0.5267, 0.8654], ["Al", 0.0872, 0.1096, 0.9234], ["Al", 0.0831, 0.1809, 0.6004], ["Al", 0.8515, 0.0278, 0.7242], ["Al", 0.5601, 0.678, 0.8031], ["O", 0.5393, 0.6276, 0.4647], ["Al", 0.8785, 0.8096, 0.7533], ["O", 0.0154, 0.2182, 0.9535], ["O", 0.97, 0.7018, 0.8472], ["O", 0.6503, 0.5952, 0.989], ["O", 0.2071, 0.9919, 0.7405], ["O", 0.6296, 0.5693, 0.6735], ["Al", 0.307, 0.2241, 0.5854], ["Al", 0.6929, 0.0999, 0.56], ["Al", 0.5993, 0.8805, 0.7396], ["O", 0.8745, 0.8881, 0.9806], ["Al", 0.2142, 0.7389, 0.6545], ["O", 0.9276, 0.1696, 0.5795], ["Al", 0.1803, 0.5902, 0.5801], ["O", 0.6491, 0.2484, 0.567], ["Ge", 0.9257, 0.4907, 0.7495], ["O", 0.3681, 0.9969, 0.6692], ["O", 0.1086, 0.0717, 0.8163], ["O", 0.8103, 0.5186, 0.7084], ["Al", 0.657, 0.0346, 0.6568], ["O", 0.7472, 0.3112, 0.4872], ["O", 0.556, 0.0146, 0.5594], ["O", 0.0566, 0.5082, 0.5618], ["O", 0.6775, 0.399, 0.8335], ["O", 0.3839, 0.2202, 0.7248], ["O", 0.4655, 0.9936, 0.7464], ["O", 0.3436, 0.1558, 0.5383], ["O", 0.563, 0.8401, 0.7935], ["O", 0.5784, 0.9031, 0.6338], ["O", 0.1448, 0.888, 0.6553], ["O", 0.796, 0.4622, 0.5515], ["O", 0.1245, 0.823, 0.488], ["Al", 0.5806, 0.2806, 0.6169], ["O", 0.2268, 0.7508, 0.7113], ["O", 0.926, 0.6575, 0.7616], ["O", 0.4533, 0.5587, 0.6059], ["Al", 0.5205, 0.3115, 0.9125], ["O", 0.3839, 0.325, 0.8902], ["O", 0.1041, 0.0727, 0.5559], ["Al", 0.2655, 0.7949, 0.852], ["O", 0.8489, 0.8177, 0.8956], ["O", 0.2284, 0.2591, 0.797], ["Al", 0.0605, 0.6747, 0.8021], ["O", 0.1661, 0.2945, 0.5737], ["O", 0.3835, 0.5651, 0.6963], ["O", 0.5841, 0.2034, 0.8784], ["O", 0.9094, 0.6807, 0.5223], ["Al", 0.1455, 0.399, 0.5309], ["O", 0.2305, 0.1219, 0.6198], ["O", 0.4866, 0.5709, 0.8414], ["O", 0.1918, 0.0475, 0.9575], ["O", 0.0742, 0.8215, 0.7739], ["O", 0.007, 0.225, 0.6478], ["Al", 0.4277, 0.4571, 0.5641], ["O", 0.8358, 0.1711, 0.8148]]}, "definitions": "The barrier for holes is the channel's valence edge less the insulator's, and that for electrons is the insulator's conduction edge less the channel's. By our own rule, the glass's valence edge passes over one filled level for every 20 anions, which in oxides usually puts it 0.2 to 0.7 eV under the highest, and with nitrogen can put it further. Its conduction edge passes over up to as many empty levels that are spread over fewer than ten atoms.", "run_times": ["r²SCAN and HSE06 on the channel's crystal in our DFT code (8 atoms): 227 s on 16 vCPUs (AMD EPYC).", "melt, quench and vibrations of the glass with PET-MAD, 6 runs (125 atoms): 2,701 to 3,593 s each on 4 vCPUs (AMD EPYC).", "r²SCAN relaxation of the glass in our DFT code, 6 runs (125 atoms): 142 to 636 s each on 16 vCPUs (AMD EPYC, Intel Xeon).", "levels of the glass in our DFT code, once with HSE06 and twice with dielectric-dependent PBE0, 6 runs (125 atoms): 190 to 408 s each on 16 vCPUs (AMD EPYC, Intel Xeon).", "melt and quench of the insulator on the channel with PET-MAD, 10 runs (252 atoms): 618 to 1,650 s each on 16 vCPUs (AMD EPYC, Intel Xeon).", "r²SCAN relaxation of the stack in our DFT code, 10 runs (252 atoms): 193 to 648 s each on 16 vCPUs (AMD EPYC, Intel Xeon)."]}